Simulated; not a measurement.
{"formula": "VPt2Ag", "space_group": "P4/mmm", "property": "Bader charges", "method": {"name": "r²SCAN, with Bader's analysis of the density", "program": "our DFT code", "known_error": "In our tests on over 100 crystals, our DFT code's and VASP's mean charges of an element differed by 0.01 e in the median, and by about 0.3 e at most, in perchlorates, where our DFT code's match a calculation with all the electrons."}, "notes": ["A Bader charge is not an oxidation state: in a salt it's usually smaller, and in an alloy it also counts how the atoms share the space.", "Our own script averages the atoms' charges, and gives any maximum of the density on a bond between two like atoms of a non-metal or metalloid to those atoms.", "Electrons between the atoms, as in an electride, count as an atom's unless the density has a maximum there.", "The values leave out spin–orbit coupling.", "The remaining notes are on the crystal's structure and ground state.", "r²SCAN can give a metal moments that are too large, or that the real one lacks, and can choose the wrong order."], "caution": "The crystal's structure or ground state is in some doubt; see the notes after the results.", "values": {"mean_charges_e": {"V": 1.28, "Pt": -0.72, "Ag": 0.16}, "mean_basin_volumes_Å3": {"V": 9.1, "Pt": 18.3, "Ag": 15.3}}, "structure": {"cell": {"a": 2.788, "c": 7.855}, "sites": [["V", "1a", 0, 0, 0], ["Pt", "2h", 0.5, 0.5, 0.2257], ["Ag", "1b", 0, 0, 0.5]], "relaxed_in": "r²SCAN", "starting_structure": "a calculated one from the Alexandria database"}, "ground_state": {"method": "r²SCAN", "program": "our DFT code", "energy_above_hull_meV_per_atom": 46, "magnetic_order": "antiferromagnetic"}, "notes_on_the_results": {"notes": ["The remaining notes are on the crystal's structure and ground state.", "In its magnetic order, a distortion strains the crystal by up to 0.5%, which is averaged out in the structure that is given."]}, "run_times": {"this_property": ["Our DFT code, r²SCAN single point with Bader charges (8 atoms, 1,728 k-points, spin-polarised): 2.7 min on 16 vCPUs (Intel Xeon)."]}}